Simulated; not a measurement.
{"formula": "CoIr6Pt", "space_group": "C2/m", "property": "magnetocrystalline anisotropy and orbital moments", "method": {"name": "r²SCAN with spin–orbit coupling, in the projected form, by second variation, summed by tetrahedra", "program": "dft", "known_error": "On 20 ferromagnetic metals in our tests, given their measured structures and orders, it had the measured easy direction for 16 and the anisotropy constant within a factor of two for 10, but another order can reverse its sign. r²SCAN has no unique form for spins that can tilt. On 60 random magnets with small cells, in the DFT code but with smearing, older PAW data and coarser k-meshes, the spin–orbit part in its multicollinear form, which we trust less, differed from the projected form's by a median of 21%, and had the other sign for 6. In the projected form, second variation came within 10% of self-consistent runs for 56 of the 58 of those that had both."}, "notes": ["The anisotropy field is 2K/M, the magnetic hardness is √(K/μ₀M²), and the bound on the energy product is for a coercivity as large as that field.", "The anisotropy is for 0 K, and includes the dipolar energy. We haven't tested the orbital moments against measurements.", "An element's sites are numbered as they come in the structure.", "The remaining notes are on the crystal's structure and ground state.", "r²SCAN puts the magnetic metals Cr, Fe and Co too low in energy beside many of their compounds, so one that has been made can seem unstable, most of all where that element is among its competing phases.", "r²SCAN can give a metal moments that are too large, or that the real one lacks, and can choose the wrong order."], "caution": "Some of these results are doubtful; see the notes after them.", "structure": {"cell": {"a": 8.542, "b": 3.827, "c": 7.655, "beta": 116.54}, "sites": [["Co", "2a", 0, 0, 0], ["Ir", "4i", 0.245, 0, 0.3668], ["Ir", "4i", 0.2539, 0, 0.8814], ["Ir", "4i", 0.4999, 0, 0.2457], ["Pt", "2c", 0, 0, 0.5]], "relaxed_in": "r²SCAN", "starting_structure": "a calculated one from the Alexandria database"}, "values": {"anisotropy_constant_MJ_per_m3": 1.39, "anisotropy_energy_meV_per_magnetic_atom": 0.97, "easy_axis": "[1 0 −0.02]", "hard_axis": "[0.42 0 1]", "direction_is_clear_of_the_k_point_error": true, "anisotropy_field_T": 13, "magnetic_hardness_parameter": 5.06, "bound_on_the_energy_product_kJ_per_m3": 14, "spin_magnetisation_T": 0.26, "orbital_moments_μB": {"spins along [1 0 −0.02]": {"Co": 0.047, "Ir1": 0.025, "Ir2": 0.025}, "spins along b": {"Co": 0.07, "Ir1": 0.022, "Ir2": 0.015}}}, "ground_state": {"method": "r²SCAN", "program": "dft", "energy_above_hull_meV_per_atom": 69, "magnetic_order": "ferromagnetic"}, "notes_on_the_results": {"notes": ["Spin–orbit coupling is added to the collinear state by second variation. In r²SCAN the spin moments within atomic spheres are Co 2.03, Ir1 0.14, Ir2 0.16 μB.", "The easiest direction is [1 0 −0.02]. Spins along b cost 0.97 meV per magnetic atom more, and along [0.42 0 1], the hardest, 1.63. The barrier between the first two is K = 1.39 MJ/m³, to within about 0.39 from the k-points and how they are summed.", "In meV per magnetic atom, the energy along b less that along [1 0 −0.02] is made of +0.42 from spin–orbit coupling in second variation with smearing, +0.55 from removing the smearing and +0.00 from the dipolar fields between the atoms (without a sample's shape). Half the change in each element's spin–orbit energy is Co −0.76, Ir −0.67, Pt +1.64. That splits what two elements cause together equally between them, and would add up to the first part if second order were exact. The shares leave out what removing the smearing adds, so they are at best a rough guide to which element causes the anisotropy.", "Orbital moments are means over a site's atoms, projected on orthogonalised (Löwdin) atomic orbitals, in second variation, and positive where parallel to the atom's spin.", "The elements' parts nearly cancel, so second variation may be far off a self-consistent result.", "The dipolar part is summed over the spin density of the run without spin–orbit coupling. It leaves out each atom's field on itself, taking an atom to be all the points that lie nearest to it.", "In its projected form, r²SCAN sees the spin density only along the direction that is being tested, so a tilt of the spins away from that direction has no exchange field.", "The finest k-mesh has 10,800 points. The directions' energies are summed on it by tetrahedra, which have no smearing but converge more slowly with the k-mesh. The density, the spin and orbital moments and the elements' shares have a Gaussian smearing of 0.1 eV. The PAW data and the cutoff, of 627 eV, are the defaults of the DFT code."]}, "run_times": {"this_property": ["r²SCAN single point (8 atoms, 400 k-points, spin-polarised): 57 s on 8 vCPUs (Intel Xeon).", "NumPy and SciPy, dipolar sum over the spin density: 5 s on 8 vCPUs (Intel Xeon).", "r²SCAN single point with force-theorem magnetic anisotropy, continued from the converged state, 2 runs (8 atoms, 400 k-points, spin-polarised): 11 min (3,200-point k-mesh for the non-self-consistent bands) and 27 min (10,800-point k-mesh for the non-self-consistent bands) on 8 vCPUs (Intel Xeon).", "Together these used 5.2 vCPU-hours."]}}